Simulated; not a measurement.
{"material": "amorphous Si₇₄Mg₂₆ oxide", "family": "silicate glasses and oxynitrides", "design": {"base": "Si", "second": "Mg", "second_percent": 26, "third": null, "third_percent": 0, "fourth": null, "fourth_percent": 0, "nitrogen": 0}, "nominal_atomic_percent": {"Mg": 9.49, "O": 63.5, "Si": 27.01}, "method": "The learned potential PET-MAD-S 1.6 cooled 6 melts of about 100 atoms (starting temperature 3800 to 4100 K) at 84 to 90 K/ps, with its pressure corrected to DFT's, to 45% of their starting temperature, and then to 300 K in a few ps. r²SCAN+rVV10 then relaxed each glass's atoms and volume at 0 K. Springs kept the hot anions from pairing. So fast a quench leaves more disorder than a real glass has, and the composition may really crystallise or unmix. VASP then calculated the cells in r²SCAN+rVV10 at one k-point, without spin. A cell counts as relaxed if no force is over 0.15 eV/Å. A learned potential proposes how the ions follow a strain or a field, and directions in which it slides are pinned. That can leave one cell's modulus a fifth too high. The moduli are Voigt's averages, an upper bound. Neighbours are counted within 1.32 times the cation's usual distance to its three nearest anions, and their means are over the cations. The mean bond length averages each kind of bond's median. The formation energy is from the elements' crystals and molecules, whose runs had their own cutoff and k-meshes, with no correction. The electrons' responses are plain r²SCAN's. The spectrum is of independent electrons on a finer mesh, with the empty bands raised by HSE06's shift. Tauc's line is fitted where α is 30,000 to 200,000 per cm, and no gap is given where it ends well below the cells' lowest transitions. The index is at 633 nm, from ε∞ in a finite field, with that spectrum's dispersion.", "check_against_measurements": {"summary": "Against measurements on dense films and bulk glasses of oxides and oxynitrides, this method's mean error, and its root-mean-square error in a change, were: density 1% low and 5% (45 cases); Young's modulus 18% low and 21% (29 cases); index 1% high and 3% (34 cases); dielectric constant κ 3% low and 37% (76 cases); Tauc gap 13% low and 23% (31 cases, and 1 with no value). Over amorphous materials of all sorts, they were 1% high and 2% for 50 bond lengths, and 1% high and 13% for 53 coordination numbers. No formation energy or thermal conductivity was compared.", "properties": {"density": {"bar": "met", "least_change_taken_as_resolved": "12%"}, "Young's modulus": {"bar": "missed, with an error in a change of 21% (23% among films), against a bar of 11% and 64% for predicting no change", "least_change_taken_as_resolved": "26%"}, "refractive index": {"bar": "missed, with an error in a change of 4.1% among films, against a bar of 3.5% and 19% for predicting no change", "least_change_taken_as_resolved": "7%"}, "dielectric constant κ": {"bar": "missed, with an error in a change of 37% (45% among films), against a bar of 15% and 90% for predicting no change", "least_change_taken_as_resolved": "45%"}, "Tauc gap": {"bar": "missed, with an error in a change of 23%, against a bar of 9% and 39% for predicting no change", "least_change_taken_as_resolved": "26%"}, "mean bond length": {"bar": "missed, with an error in a change of 2.7% among films, against a bar of 2% and 22% for predicting no change", "least_change_taken_as_resolved": "4%"}, "mean coordination number": {"bar": "missed, with an error in a change of 13% (15% among films), against a bar of 10% and 69% for predicting no change", "least_change_taken_as_resolved": "17%"}}}, "density_g_per_cm3": {"mean": 2.421, "standard_error": 0.042, "cells": 6}, "youngs_modulus_gpa": {"mean": 75.181, "standard_error": 4.459, "cells": 6}, "refractive_index": {"mean": 1.525, "standard_error": 0.007, "cells": 4}, "static_dielectric_constant": {"mean": 5.293, "standard_error": 0.05, "cells": 4}, "tauc_gap_ev": {"mean": 6.373, "standard_error": 0.08, "cells": 4}, "mean_coordination": {"mean": 4.114, "standard_error": 0.019, "cells": 6}, "mean_bond_length_angstrom": {"mean": 1.732, "standard_error": 0.004, "cells": 6}, "formation_energy_ev_per_atom": {"mean": -2.956, "standard_error": 0.006, "cells": 6}, "reuss_lower_bound_on_youngs_modulus_gpa": 68.794, "neighbours": {"Mg": {"O": {"number": 4.421, "median_distance_angstrom": 2.01}}, "O": {"Mg": {"number": 0.661, "median_distance_angstrom": 2.01}, "Si": {"number": 1.703, "median_distance_angstrom": 1.623}}, "Si": {"O": {"number": 4.006, "median_distance_angstrom": 1.623}}}, "spectrum": {"note": "Near and below the gap it includes the defect states that so fast a quench leaves.", "photon_energy_ev": [5.4, 5.9, 6.4, 6.9, 7.4, 7.9, 8.4, 8.9, 9.4], "epsilon_2": [0.0, 0.009, 0.03, 0.075, 0.145, 0.259, 0.416, 0.602, 0.809]}, "notes_on_the_results": {"remarks": ["HSE06's highest filled and lowest empty levels at Γ, which may be a defect's, lie 5.91, 5.29, 5.63, 5.98 eV apart in the cells. It puts the six levels on each side of the gap 1.13 eV further apart, on average, than r²SCAN does.", "Tauc's line is fitted to the cells' mean r²SCAN spectrum of independent electrons, raised by that much, where α is 30,000 to 200,000 cm⁻¹. α first reaches 10,000 cm⁻¹ at 6.65 eV and 100,000 cm⁻¹ at 8.40 eV.", "The cells' own indices are 1.513, 1.515, 1.529, 1.543, and those cells' mean density is 2.473 g/cm³."]}, "run_times": ["melt and quench on the learned potential PET-MAD-S 1.6 (with VASP's single points, to correct its pressure), 6 runs (99 to 101 atoms): 4,742 to 7,083 s each on 4 vCPUs (AMD EPYC, Intel Xeon).", "r²SCAN+rVV10 relaxation in VASP, 6 runs (99 to 101 atoms): 214 to 867 s each on 16 vCPUs (AMD EPYC, Intel Xeon).", "r²SCAN response to a field in VASP, 4 runs (99 to 101 atoms): 795 to 1,487 s each on 16 vCPUs (AMD EPYC, Intel Xeon).", "r²SCAN response to a field in VASP (again, by damped steps, as the Born charges had missed their sum rule) (99 atoms): 2,618 s on 16 vCPUs (AMD EPYC).", "r²SCAN+rVV10 force constants in VASP, 4 runs (99 to 101 atoms): 373 to 743 s each on 16 vCPUs (AMD EPYC, Intel Xeon).", "r²SCAN+rVV10 elastic constants in VASP, 6 runs (99 to 101 atoms): 732 to 1,144 s each on 16 vCPUs (AMD EPYC, Intel Xeon).", "HSE06 levels in VASP, 4 runs (99 to 101 atoms): 128 to 178 s each on 16 vCPUs (AMD EPYC).", "r²SCAN optical spectrum in VASP, 4 runs (99 to 101 atoms): 324 to 607 s each on 16 vCPUs (AMD EPYC, Intel Xeon)."]}